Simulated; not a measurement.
{"formula": "Tl3AgF6", "space_group": "C2/m", "property": "spin–orbit splittings at the band edges", "method": {"name": "r²SCAN with spin–orbit coupling", "program": "dft", "known_error": "In our tests on 11 semiconductors with no atom heavier than tellurium, r²SCAN's split-off energies were typically 5% under the measured ones (in Carrier and Wei, arXiv:cond-mat/0403409), while its gaps are usually too narrow, and its spin splittings have had only one test against measurement (Sakano et al., arXiv:1205.3005)."}, "notes": ["The bands, and so the gap, were made self-consistent with spin–orbit coupling, with no atom moved.", "The crystal has an inversion, which with time reversal keeps every level twofold, so no band's spins are split.", "The remaining notes are on the crystal's structure and ground state.", "r²SCAN puts Cu's and Ag's filled d levels too high, so such a compound's gap is typically 1 to 2 eV too narrow, and can close."], "structure": {"cell": {"a": 10.946, "b": 6.151, "c": 6.553, "beta": 126.13}, "sites": [["Tl", "2a", 0, 0, 0], ["Tl", "4i", 0.2459, 0, 0.757], ["Ag", "2d", 0, 0.5, 0.5], ["F", "4i", 0.237, 0, 0.3212], ["F", "8j", 0.0543, 0.2476, 0.8252]], "relaxed_in": "r²SCAN", "starting_structure": "a calculated one from the Alexandria database"}, "values": {"r²SCAN_gap_without_the_coupling_eV": 2.22, "r²SCAN_gap_with_the_coupling_eV": 2.19, "valence_top_at": "Γ", "conduction_bottom_at": "Γ", "valence_spin_splitting_meV": 0, "valence_spin_splitting_coefficient_α_eV_Å": 0, "conduction_spin_splitting_meV": 0, "conduction_spin_splitting_coefficient_α_eV_Å": 0}, "ground_state": {"method": "r²SCAN", "program": "dft", "energy_above_hull_meV_per_atom": 0, "magnetic_order": "none"}, "notes_on_the_results": {"notes": ["Without the coupling, neither edge is a threefold level that lies clear of the other bands, so no split-off energy is given.", "The remaining notes are on the crystal's structure and ground state.", "The crystal's relaxation began in space group P2_1/c with 20 atoms in the primitive cell, and ended within 0.03 Å of the higher symmetry of space group C2/m."]}, "run_times": {"this_property": ["r²SCAN+SOC single point with band energies (10 atoms, 48 k-points, with a search for the band edges over many further k-points): 9 s on 16 vCPUs (AMD EPYC)."]}}